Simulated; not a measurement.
{"formula": "HgInAsSe", "space_group": "R3m", "property": "point defect", "of": {"defect": "interstitial H"}, "method": {"name": "HSE06 supercell at one k-point, with the atoms held where r²SCAN+rVV10 left them after a search in PBEsol, and corrected for its size", "program": "VASP 6.6.1, with our DFT code for the band gap and the permittivities, and pydefect 0.10.1 for the correction", "known_error": "Hydrogen's levels were 0.09 eV from measured ones on average in eight semiconductors; those tests had no host whose gap r²SCAN closes."}, "notes": ["Charges from +1 to −1 were calculated, in a supercell of 48 atoms whose images lie 11.4 Å apart. There, at one mean-value k-point, away from Γ, VASP relaxed eleven defect structures with PBEsol, and then, with r²SCAN+rVV10, the best at each charge that the defect held. A relaxation stops, often at its first step in the second functional, once it is predicted to gain under 4 meV more in the first or 8 meV in the second, and that gain is counted. One that runs out of steps may have up to 50 meV left. The size correction (after Kumagai and Oba) uses a static permittivity of 16.0 to 18.5 by axis, from our DFT code's perturbation theory with r²SCAN. That functional gives this crystal next to no gap, so the permittivity is a rough one, from a coarse k-mesh that avoids the points of high symmetry.", "A shallow level's depth isn't the hybrid's own, since the model takes its mass and permittivity from the study in r²SCAN."], "caution": "Some of these results are doubtful; see the notes after them.", "structure": {"cell": {"a": 4.311, "c": 21.274}, "sites": [["Hg", "3a", 0, 0, 0], ["In", "3a", 0, 0, 0.4926], ["As", "3a", 0, 0, 0.1207], ["Se", "3a", 0, 0, 0.6159]], "relaxed_in": "r²SCAN+rVV10", "starting_structure": "a calculated one, made by putting other elements into a structure from the Materials Project or the Crystallography Open Database and relaxing it with the learned potential PET-OMat"}, "values": {"host_band_gap_eV": 0.2, "stable_charges": [1, 0], "transition_levels": [{"charges": "+1/0", "above_valence_band_eV": 0.2, "below_conduction_band_eV": 0.0, "kind": "shallow donor"}]}, "ground_state": {"method": "r²SCAN+rVV10", "program": "our DFT code", "energy_above_hull_meV_per_atom": 24, "magnetic_order": "none"}, "notes_on_the_results": {"notes": ["VASP then ran HSE06 on two of the defect's structures and on the perfect cell, with the atoms held. Those are the states that were stable in r²SCAN or might become so, and the hybrid hasn't tested any other charge. The valence-band top is the perfect cell's highest level, moved by r²SCAN's step from its k-point to the true top, and the gap of 0.2 eV is HSE06's by our DFT code. Spin–orbit coupling is left out, and may narrow that gap by up to a few tenths of an eV.", "As the Fermi level rises through the gap, the defect's charge goes from +1 to 0. (+1/0) is shallow: no deeper state of its electron was found, and a hydrogen-like model with a calculated band mass of 0.064 free-electron masses binds it by under 0.01 eV. No negative state was found to be stable in the gap.", "Counting from the valence-band top, the study from r²SCAN+rVV10's energies, in the same gap, has (+1/0) shallow, under 0.01 eV from the conduction-band bottom by a hydrogen-like model.", "At a charge of +1, it has 1 Se at 1.48 Å.", "In HSE06 some of the charge is in a band at a charge of 0, so that state is left out.", "These further numbers aren't settled. A state at a charge of 0 isn't counted, since some of the charge is in a band. If it is counted, then by HSE06's own states, at +1 and 0, (+1/0) lies 1.16 eV inside the conduction band. The energy of so spread an electron depends on the cell. At its one k-point, the perfect crystal's lowest empty level lies 1.35 eV above the conduction-band bottom, and the electron gains up to 0.10 eV by exchange with itself.", "Only its likeliest places were calculated, so a lower one may have been missed. With so narrow a gap in r²SCAN the bands are far from parabolic, so the band mass is rough, and so is a shallow level's depth. Only the nearest neighbours are listed, so longer bonds may be left out.", "In r²SCAN+rVV10 the crystal's bands meet or nearly do, so its step to the valence-band top is rough.", "The remaining notes are on the crystal's structure and ground state.", "The ground state's bands, in r²SCAN+rVV10, touch or overlap only slightly, and that functional can close a real gap."]}, "run_times": {"this_property": ["Our DFT code, r²SCAN single point, 2 runs (4 atoms): 4 s (108 k-points) and 31 s (2,048 k-points) on 4 vCPUs (AMD EPYC).", "Our DFT code, r²SCAN single point with band energies, 2 runs (4 atoms, 500 k-points): 13 s (bands at 3 k-points) and 22 s (bands at 213 k-points) on 4 vCPUs (AMD EPYC).", "Our DFT code, r²SCAN single point with band energies (4 atoms, 500 k-points, bands at 663 k-points): 14 s on 16 vCPUs (AMD EPYC).", "Our DFT code, HSE06 single point (4 atoms, 196 k-points): 37 s on 16 vCPUs (AMD EPYC).", "Our DFT code, HSE06 single point with band energies, 2 runs (4 atoms, 196 k-points, bands at 3 k-points): 47 to 57 s each on 16 vCPUs (AMD EPYC).", "Our DFT code, r²SCAN single point with band energies (4 atoms, 196 k-points, bands at 4 k-points): 4 s on 4 vCPUs (AMD EPYC).", "Our DFT code, r²SCAN DFPT permittivity and Born charges with their ground state (4 atoms, 64 k-points): 82 s on 4 vCPUs (AMD EPYC).", "Our DFT code, r²SCAN DFPT Γ-point phonons with their ground state (4 atoms, 64 k-points): 3.2 min on 4 vCPUs (AMD EPYC).", "pydefect, finite-size charge corrections, 12 runs: 2 to 6 s each on 4 vCPUs (AMD EPYC), summing to 36 s.", "Its runs, timed or not, include those on the perfect crystal, and the semilocal search for the defect's structures."]}}